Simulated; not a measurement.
{"formula": "LaAsSe", "space_group": "Pnma", "property": "band gap", "method": {"name": "HSE06, without phonons or spin–orbit coupling", "program": "dft", "known_error": "In our tests HSE06 closed several narrow gaps, of up to 0.3 eV, and an optical one of 0.75 eV. A zero can also be false where the real crystal has a lower symmetry."}, "notes": ["The calculation keeps the crystal's symmetry, so it could miss a gap that needs orbitals or charges to order, or atoms to pair."], "caution": "The crystal's structure or ground state is in some doubt; see the notes after the results.", "structure": {"cell": {"a": 18.114, "b": 4.04, "c": 4.176}, "sites": [["La", "4c", 0.1413, 0.25, 0.2267], ["As", "4c", 0.0032, 0.25, 0.6908], ["Se", "4c", 0.3141, 0.25, 0.2295]], "relaxed_in": "r²SCAN+rVV10", "starting_structure": "a calculated one from the Alexandria database"}, "values": {"band_gap_eV": 0.0}, "ground_state": {"method": "r²SCAN+rVV10", "program": "dft", "energy_above_hull_meV_per_atom": 13, "band_gap_eV": 0.0, "magnetic_order": "none"}, "notes_on_the_results": {"notes": ["The bands touch, cross or nearly do, so any gap is under 0.05 eV.", "The band edges aren't followed once the gap has closed, so how far the bands overlap or have crossed is unknown.", "The remaining notes are on the crystal's structure and ground state.", "The crystal lies 13 meV per atom above another structure of this formula, one built by analogy with a form of CeAsSe, in space group Pnma too but with its atoms arranged differently.", "The ground state's bands, in r²SCAN+rVV10, touch or overlap only slightly, and that functional can close a real gap."]}, "run_times": {"this_property": ["HSE06 single point with band energies, 5 runs (12 atoms, 50 k-points): from 29 s (bands at 15 k-points) to 85 s (bands at 14 k-points) on 16 vCPUs, summing to 3.8 min."]}}